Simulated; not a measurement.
{"formula": "CrNi5P", "space_group": "P4/mmm", "property": "magnetic ground state among collinear orders", "method": {"name": "r²SCAN", "program": "dft", "known_error": "On metals of V to Ni other than oxides and halides in our tests, it told rightly whether a magnet has a net moment or is an antiferromagnet in 82 of 96, made strong magnets' net moments 14% too large on average, and gave moments to 13 of 22 that have no magnetic order. Its competing phases and elements may have used any of our builds. Put on one zero, their energies agreed within 0.13 meV per atom in nine of ten, but about one magnetic run in fifty ended in another state."}, "notes": ["The moments are spins alone, and a site's is that within a sphere whose radius is about 0.4 of its atom's shortest bond.", "A label such as Ni1 counts that element's sites, in the structure's order.", "The polarisation is averaged over about 0.1 eV.", "Moments that are too large can reverse the polarisation's sign, as they do in iron.", "r²SCAN puts the magnetic metals Cr, Fe and Co too low in energy beside many of their compounds, so one that has been made can seem unstable, most of all where that element is among its competing phases.", "In our tests r²SCAN made most magnetic metals' net moments too large, a few by over half. A weak moment can be several times too large, and even a large one may not be real."], "caution": "Some of these results are doubtful; see the notes after them.", "structure": {"cell": {"a": 3.57, "c": 6.216}, "sites": [["Cr", "1a", 0, 0, 0], ["Ni", "1c", 0.5, 0.5, 0], ["Ni", "4i", 0, 0.5, 0.2895], ["P", "1d", 0.5, 0.5, 0.5]], "relaxed_in": "r²SCAN", "starting_structure": "a calculated one from the Alexandria database"}, "values": {"magnetic_order": "ferromagnetic", "kind_of_order_is_decided_in_this_method": true, "net_moment_μB_per_formula_unit": 3.2, "magnetisation_T": 0.47, "site_moments_μB": {"Cr": 2.74, "Ni1": 0.22, "Ni2": 0.04}, "spin_polarisation_at_fermi_level_percent": 85, "list_of_orders": [{"order": "parallel spins", "energy_meV_per_magnetic_atom": 0}, {"order": "spins opposed in none of the Cr–Cr pairs at 3.57 Å and half at 6.22 Å", "energy_meV_per_magnetic_atom": 27}, {"order": "spins opposed in all of the Cr–Cr pairs at 3.57 Å and none at 6.22 Å", "energy_meV_per_magnetic_atom": 53}, {"order": "spins opposed in all of the Cr–Cr pairs at 3.57 Å and all at 6.22 Å", "energy_meV_per_magnetic_atom": 54}]}, "ground_state": {"method": "r²SCAN", "program": "dft", "energy_above_hull_meV_per_atom": 38}, "notes_on_the_results": {"notes": ["By their coarse meshes of k-points, the list's energies can be several meV off.", "This is the lowest state found from eight collinear starts. The list's distances and energies, per Cr, are from rougher runs with fewer k-points, on the structure relaxed from parallel spins. With the two compared states relaxed and with the full k-points, the best other state of short period (spins opposed in all of the pairs at 3.57 Å and all at 6.22 Å) lies 45 meV per Cr higher. An order that turns over less often, as with two layers up and two down, or unevenly, as with one spin in four, lies closer to parallel spins, at +30 meV per Cr with the full k-points, but isn't counted as the best other state. The list leaves out further states, from +57 up."]}}